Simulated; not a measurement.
{"formula": "HfMn12", "space_group": "C2", "property": "orbital make-up of the electronic states", "method": {"name": "r²SCAN, with Löwdin's projections of the states", "program": "our DFT code", "known_error": "In our tests on 61 crystals, our DFT code and VASP agreed within 0.05 eV on a centre and 1 point on a share nine times in ten, but another choice of orbitals often changes a share by 10 to 60% of itself, and typically moves a centre by 0.1 eV, or by 0.3 for an early metal's d and 0.7 for a metal's p."}, "notes": ["Our DFT code projects the states on free atoms' orbitals, made orthogonal by Löwdin's method, and our own script averages over energy, so counts and shares are approximate.", "A shell's centre is the mean energy of the middle 80% of its filled states, over all its element's atoms, and its marks are the means around their 10% and 90% points. Its count includes its share of the bonds, so a formally empty shell has one too.", "Energies are from the Fermi level, and states are counted down to −12 eV, or −17 for Hf 5d. A shell may have gaps between its marks, so its centre is a mean and needn't be a level. Weight in a distant band can pull a mark far out, and the centre too.", "Densities of states are of both spins, and are converged to about 5%, except beside narrow peaks and in dips. Those at the Fermi level are averaged over about 0.1 eV, so beside a steep edge they take in its tail.", "The rest of the states lies in shells that aren't named, such as most elements' outer s, or in no orbital, as between the atoms. Most metals' empty p shells aren't projected on, so their neighbours' counts and shares take in part of that weight.", "These states are calculated without spin–orbit coupling, which would split Hf 5d.", "The remaining notes are on the crystal's structure and ground state.", "A non-collinear magnetic order, of which none was calculated, may be lower.", "r²SCAN can give a metal moments that are too large, or that the real one lacks, and can choose the wrong order.", "r²SCAN's large moments on Mn made several metals' volumes over 5% too large in our tests."], "caution": "The crystal's structure or ground state is in some doubt; see the notes after the results.", "structure": {"cell": {"a": 12.37, "b": 4.912, "c": 8.822, "beta": 134.24}, "sites": [["Hf", "2a", 0, 0, 0], ["Mn", "4c", 0.001, 0.5056, 0.2055], ["Mn", "4c", 0.0023, 0.0097, 0.3563], ["Mn", "4c", 0.1439, 0.5364, 0.6447], ["Mn", "4c", 0.216, 0.5423, 0.2176], ["Mn", "4c", 0.2436, 0.8243, 0.9982], ["Mn", "4c", 0.2455, 0.7807, 0.4955]], "relaxed_in": "r²SCAN", "starting_structure": "a calculated one from the Alexandria database"}, "values": {"filled_shells": {"Hf 5d": {"electrons_per_atom": 3.3, "centre_eV": -2.03, "lower_mark_eV": -4.7, "upper_mark_eV": -0.4}, "Mn 3d": {"electrons_per_atom": 5.6, "centre_eV": -3.31, "lower_mark_eV": -4.7, "upper_mark_eV": -1.3}}, "states_at_the_fermi_level_per_eV_per_atom": 0.53, "mean_states_per_eV_per_atom_in_ranges_from_the_fermi_level": {"−1.5 to 0 eV": 0.68, "−0.3 to 0 eV": 0.51, "0 to 0.3 eV": 1.06, "0 to 1.5 eV": 1.33}, "shares_at_the_fermi_level_percent": {"Mn 3d": 77, "Hf 5d": 8, "the rest": 16}, "states_at_the_fermi_level_per_eV_per_atom_of_its_element": {"Hf 5d": 0.54, "Mn 3d": 0.44}}, "ground_state": {"method": "r²SCAN", "program": "our DFT code", "energy_above_hull_meV_per_atom": 70, "magnetic_order": "antiferromagnetic", "kind_of_order_is_decided_in_this_method": false}, "notes_on_the_results": {"notes": ["Within 1.5 eV of the Fermi level the density of states, per eV and atom and averaged over about 0.1 eV, is highest (1.69) at +0.60 eV. Within 1.5 eV of the Fermi level it is lowest (0.49) at −0.05 eV.", "The remaining notes are on the crystal's structure and ground state.", "The crystal's relaxation began in space group I4/mmm with 13 atoms in the primitive cell, and didn't keep that symmetry.", "The magnetic order is undecided, since the lowest states are too close to rank with confidence."]}, "run_times": {"this_property": ["Our DFT code, r²SCAN single point with density of states (13 atoms, 8×8×8 k-mesh, 15×15×15 k-mesh for the density of states, spin-polarised): 15 min on 16 vCPUs (AMD EPYC)."]}}